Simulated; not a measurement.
{"formula": "Ta2Co2Au", "space_group": "P4/mbm", "property": "electric field gradients and quadrupole couplings", "method": {"name": "r²SCAN", "program": "dft", "known_error": "These runs use the DFT code's usual PAW data, as the ground state did."}, "notes": ["The gradients are for atoms at rest. Vzz is the tensor's principal value of largest size. A coupling is the size of eQVzz/h, for the isotope's tabulated quadrupole moment Q (Stone, IAEA, INDC(NDS)-0833, 2021).", "Spin–orbit coupling is left out, which can move the gradients at and beside Ta and Au. In our tests it moved some heavy elements' by next to nothing, and Bi's in Bi₂Se₃ by over half.", "The gradients are those of the magnetic state, whose order, uneven filling of the orbitals or slight distortion can give a site a gradient or an asymmetry that the structure's symmetry forbids. Where it makes a site's atoms differ, the largest is given. An NQR line leaves out the hyperfine field of that order, which would split it.", "The remaining notes are on the crystal's structure and ground state.", "r²SCAN puts the magnetic metals Cr, Fe and Co too low in energy beside many of their compounds, so one that has been made can seem unstable, most of all where that element is among its competing phases.", "r²SCAN can give a metal moments that are too large, or that the real one lacks, and can choose the wrong order."], "caution": "Some of these results are doubtful; see the notes after them.", "structure": {"cell": {"a": 6.954, "c": 3.022}, "sites": [["Ta", "4g", 0.1667, 0.6667, 0], ["Co", "4h", 0.3697, 0.8697, 0.5], ["Au", "2b", 0, 0, 0.5]], "relaxed_in": "r²SCAN", "starting_structure": "a calculated one from the Open Quantum Materials Database"}, "values": {"sites": {"Ta": {"Vzz_1e21_V_per_m2": 19.6, "asymmetry": 0.38, "isotope": "181Ta", "quadrupole_coupling_size_MHz": 1502, "highest_NQR_line_MHz": 317}, "Co": {"Vzz_1e21_V_per_m2": 5.97, "asymmetry": 0.33, "isotope": "59Co", "quadrupole_coupling_size_MHz": 60.6, "highest_NQR_line_MHz": 12.8}, "Au": {"Vzz_1e21_V_per_m2": 23.1, "asymmetry": 0.0, "Vzz_axis": "along c (towards a neighbouring Au)", "isotope": "197Au", "quadrupole_coupling_size_MHz": 305, "highest_NQR_line_MHz": 153}}}, "ground_state": {"method": "r²SCAN", "program": "dft", "energy_above_hull_meV_per_atom": 31, "magnetic_order": "antiferromagnetic"}, "notes_on_the_results": {"notes": ["By Löwdin's projections in the DFT code, Au's d orbitals hold 9.52 electrons, and dxy + dx²−y² − (dxz + dyz)/2 − dz² is −0.06, with z along the axis of Vzz. These counts move charge from anions to cations, so they compare only between sites with like neighbours, and to about 0.03 electron. A positive imbalance makes Vzz more positive, but uneven p orbitals, which aren't counted, often outweigh it.", "The gradient at Au is less sure than the known error says. Those of linear gold(I) were 11 to 38% too small, and those of square-planar gold(III) up to 1.9 mm/s off, most of all where the measured one is near zero.", "At Ta and Co, a coarser mesh of k-points may change the gradient by up to a quarter, or by 0.04 × 10²¹ V/m² where it is small."]}, "run_times": {"this_property": ["r²SCAN single point with electric field gradients (10 atoms, 2,592 k-points, spin-polarised): 3.8 min on 16 vCPUs (Intel Xeon).", "r²SCAN single point with electric field gradients on a coarser k-mesh as a check (10 atoms, 1,274 k-points, spin-polarised): 5.2 min on 4 vCPUs (Intel Xeon).", "r²SCAN single point (10 atoms, 550 k-points, spin-polarised): 44 s on 16 vCPUs (AMD EPYC).", "Together these used 93 vCPU-minutes."]}}